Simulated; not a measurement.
{"formula": "Na3H5Se4O16", "space_group": "P-1", "property": "relaxed structure and formation energy", "method": {"name": "r²SCAN", "program": "dft", "known_error": "On oxides and halides in our tests, it missed measured formation enthalpies by 0.07 eV per atom and volumes by 1% on average. Its competing phases and elements may have used any of our builds. Put on one zero, their energies agreed within 0.13 meV per atom in nine of ten, but about one magnetic run in fifty ended in another state."}, "notes": ["A learned potential took the relaxation's first steps, and DFT finished it. No distortion of lower symmetry was looked for, except any that an order of spins or orbitals brings, so the crystal may be unstable against one.", "The hull is built from a list of measured and predicted phases of these elements, in the same method. Most of those were relaxed by a learned potential and then loosely by DFT, which in a few left the potential's cell as it was.", "A label such as Na1 counts that element's sites, in the structure's order.", "The formation energy is relative to bcc Na, H₂ molecules, trigonal Se and O₂ molecules.", "The gap in r²SCAN is typically 20 to 30% too narrow, by our tests."], "structure": {"cell": {"a": 5.839, "b": 7.257, "c": 8.929, "alpha": 105.02, "beta": 91.78, "gamma": 105.64}, "sites": [["Na", "1a", 0, 0, 0], ["Na", "2i", 0.1947, 0.3717, 0.4194], ["H", "1d", 0.5, 0, 0], ["H", "2i", 0.1469, 0.3878, 0.884], ["H", "2i", 0.4075, 0.1245, 0.6387], ["Se", "2i", 0.2073, 0.8581, 0.3418], ["Se", "2i", 0.3318, 0.6735, 0.8251], ["O", "2i", 0.0298, 0.8309, 0.188], ["O", "2i", 0.108, 0.7593, 0.8018], ["O", "2i", 0.1187, 0.6772, 0.4208], ["O", "2i", 0.2583, 0.0791, 0.4644], ["O", "2i", 0.2614, 0.5206, 0.9439], ["O", "2i", 0.4231, 0.5595, 0.6686], ["O", "2i", 0.4388, 0.1431, 0.0674], ["O", "2i", 0.4745, 0.8473, 0.2687]], "relaxed_in": "r²SCAN", "before_relaxation": {"source": "a measured one from the Crystallography Open Database", "space_group": "P-1", "cell": {"a": 5.795, "b": 7.229, "c": 8.855, "alpha": 104.68, "beta": 91.65, "gamma": 105.62}, "sites": [["Na", "1a", 0, 0, 0], ["Na", "2i", 0.1941, 0.3715, 0.4182], ["H", "1d", 0.5, 0, 0], ["H", "2i", 0.1471, 0.3838, 0.885], ["H", "2i", 0.4057, 0.1257, 0.6419], ["Se", "2i", 0.2082, 0.8588, 0.3416], ["Se", "2i", 0.3325, 0.6704, 0.8263], ["O", "2i", 0.0294, 0.8321, 0.1889], ["O", "2i", 0.1094, 0.7572, 0.8038], ["O", "2i", 0.1208, 0.6786, 0.4212], ["O", "2i", 0.2594, 0.0791, 0.4646], ["O", "2i", 0.2621, 0.5188, 0.9454], ["O", "2i", 0.4222, 0.5559, 0.6693], ["O", "2i", 0.4386, 0.147, 0.0679], ["O", "2i", 0.4735, 0.8469, 0.2676]]}}, "values": {"formation_energy_eV_per_atom": -1.05, "energy_above_hull_meV_per_atom": 1, "cohesive_energy_eV_per_atom": 3.57, "band_gap_eV": 4.55, "gap_is_direct": true, "least_direct_gap_eV": 4.55, "density_g_per_cm3": 3.07, "volume_Å3_per_atom": 12.49, "magnetic_order": "none", "dimensions_of_bonding": 3, "is_polar": false, "nearest_neighbours_Å": {"H–O": 1.0, "Se–O": 1.61, "Na–O": 2.35}, "neighbours": {"Na1 and Na2": "6 O at 2.35 to 2.48 Å [NaO₆ octahedron, angles 82 to 110°]", "H1": "2 O at 1.21 Å (180° apart)", "H2 and H3": "1 O at 1.00 to 1.01 Å, facing 1 O at 1.59 to 1.67 Å (O–H···O 169 to 172°)", "Se1 and Se2": "4 O at 1.61 to 1.72 Å [SeO₄ tetrahedron, angles 102 to 117°]", "O1": "1 H at 1.59 Å (bonded to another atom), 1 Se at 1.63 Å and 1 Na at 2.35 Å", "O2, O3 and O6": "1 Se at 1.61 to 1.62 Å and 2 Na at 2.36 to 2.42 Å", "O4": "1 Se at 1.63 Å and 1 Na at 2.38 Å", "O5 and O8": "1 H at 1.00 to 1.01 Å and 1 Se at 1.71 to 1.72 Å", "O7": "1 H at 1.21 Å, 1 Se at 1.67 Å and 1 Na at 2.48 Å"}, "shortest_distances_of_other_pairs_Å": {"Na–Na": 3.44}, "lowest_mixture_of_other_formulas": [{"formula": "NaHSeO4", "space_group": "P2_1/c", "share_of_atoms": 0.75, "formation_energy_eV_per_atom": -1.147, "structure_is_from": "the Materials Project"}, {"formula": "(H3O)HSeO4", "space_group": "Pbca", "share_of_atoms": 0.179, "formation_energy_eV_per_atom": -0.854, "structure_is_from": "the Materials Project"}, {"formula": "SeO2", "space_group": "P4_2/mbc", "share_of_atoms": 0.054, "formation_energy_eV_per_atom": -0.705, "structure_is_from": "the Materials Project"}, {"formula": "O2", "space_group": "C2/m", "share_of_atoms": 0.018, "formation_energy_eV_per_atom": -0.028, "structure_is_from": "the Materials Project"}], "energy_above_that_mixture_meV_per_atom": 1}, "measured": ["Measured at an unlisted temperature: a = 5.795 Å, b = 7.229 Å, c = 8.855 Å, α = 104.68°, β = 91.65° and γ = 105.62° (Kristallografiya 47, 35, 2002; COD 1535599). The relaxed volume is 1.8% larger. In the measured cell, the relaxed fractional coordinates put every atom within 0.04 Å of its measured place.", "Measured: volume 12.28 Å³/atom (diffraction)."], "notes_on_the_results": {"notes": ["Through its 6 O, Na1 shares corners with 2 Na (Na–O–Na 110°) and 6 Se. Through its 6 O, Na2 shares edges with 2 Na, and corners with 1 Na (Na–O–Na 110°) and 6 Se. Through its 4 O, Se1 shares corners with 4 Na. Through its 4 O, Se2 shares corners with 5 Na.", "Another structure of this formula, one from the Materials Project in space group P1, lies 1 meV per atom below the crystal, which counts as a tie, and has nearly the same volume.", "No moments survive from a start with parallel spins.", "The band gap is direct, at Γ."]}, "run_times": {"relaxation_and_ground_state": ["The learned potential PET-MAD, first guess at the structure, which DFT may not use (28 atoms): 15 s on 4 vCPUs (AMD EPYC).", "r²SCAN single point, 2 runs (28 atoms): 8 s (36 k-points, spin-polarised) and 9 s (120 k-points) on 16 vCPUs (AMD EPYC).", "r²SCAN relaxation (28 atoms, 36 k-points, 6 steps): 14 s on 16 vCPUs (AMD EPYC).", "r²SCAN single point with band energies, 2 runs (28 atoms, 36 k-points): 12 s (bands at 22 k-points) and 20 s (bands at 111 k-points) on 16 vCPUs (AMD EPYC).", "Together these used 18 vCPU-minutes."]}}